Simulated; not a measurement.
{"formula": "Y4ScRu5", "space_group": "P4/mmm", "property": "vacancy", "of": {"defect": "Y vacancy", "site": ["Y", "2g", 0, 0, 0.1944], "ends_as": "Ru on Y's site beside a vacancy of Ru", "charge": 0}, "method": {"name": "r²SCAN supercell, relaxed in a fixed cell", "program": "dft", "known_error": "In 25 pure metals the vacancy's energy was 0.3 eV from the measured one on average and up to 1.1 eV off; no alloy or metallic compound was checked, and of magnetic compounds only two oxides, whose O vacancies were 0.3 and 0.9 eV too high."}, "notes": ["It is in a supercell of 80 atoms that repeats every 9.5 Å.", "In the compound the chemical potential of Y is at most its element's, and wherever it is lower, the vacancy costs less by as much.", "An element's sites are numbered in the order in which the structure lists them."], "structure": {"cell": {"a": 3.35, "c": 16.801}, "sites": [["Y", "2g", 0, 0, 0.1944], ["Y", "2g", 0, 0, 0.3981], ["Sc", "1a", 0, 0, 0], ["Ru", "1d", 0.5, 0.5, 0.5], ["Ru", "2h", 0.5, 0.5, 0.091], ["Ru", "2h", 0.5, 0.5, 0.2961]], "relaxed_in": "r²SCAN", "starting_structure": "a calculated one from the Alexandria database"}, "values": {"formation_energy_with_its_atom_put_in_its_element_eV": 1.8, "the_same_with_no_atom_moved_eV": 5.2, "element_as": "hcp Y (space group P6_3/mmc, ferromagnetic in r²SCAN, unlike the real metal; the moments lower that metal by about 40 meV per Y atom)", "change_of_net_moment_muB": 0.0}, "ground_state": {"method": "r²SCAN", "program": "dft", "energy_above_hull_meV_per_atom": 46, "magnetic_order": "none"}, "notes_on_the_results": {"notes": ["Of the sites that DFT relaxed, the cheapest is Y1.", "Relaxing moves the nearest atoms: 8 Ru by 0.17 to 2.77 Å inwards; 1 Sc by 0.01 Å inwards; 5 Y by between 0.15 Å inwards and 0.03 Å outwards. One Ru atom moves into the empty site and leaves its own, so the defect is an antisite beside a vacancy of Ru. The distances that shorten by 0.4 Å or more, to under 3.6 Å, are 1 Ru–Ru from 5.86 to 2.58 Å, 3 Ru–Ru from 4.78 to 2.72 Å, 3 Ru–Ru from 3.38 to 2.72 Å, 2 Ru–Y from 5.57 to 3.30 Å and 1 Ru–Sc from 5.51 to 3.16 Å.", "A learned potential (PET-OMat) gave DFT its first guesses, and found no other low minimum by pushing the atoms around this vacancy. The potential also relaxed nearby atoms of other elements into the empty site. Only its lowest result was a further starting structure for DFT, with one Ru moved in from 2.9 Å away. That led to the lowest form. A form with the site still empty could persist behind a barrier, which wasn't calculated. Such a starting structure might lower another site too. Such a search can miss a still lower form. Also relaxed: Y1 from its first guess, 3.13 eV higher (its largest move is Y's 0.15 Å); Y2, 3.14 eV higher (its largest move is Y's 0.14 Å). Part of that comparison is only on the relaxation's coarser k-points."]}, "run_times": {"this_property": ["The learned potential PET-OMat, relaxations of a supercell with a vacancy (79 atoms, 2 defect positions): 63 s on 16 vCPUs (AMD EPYC).", "r²SCAN relaxation in a fixed cell, 2 runs (79 atoms, 18 k-points, 4 steps): 62 to 93 s each on 16 vCPUs (Intel Xeon).", "r²SCAN single point, 7 runs (79 atoms): from 59 s (18 k-points) to 6.2 min (100 k-points) on 16 vCPUs, summing to 20 min.", "r²SCAN single point, 2 runs (10 atoms): 13 s (144 k-points) and 28 s (800 k-points) on 4 vCPUs (Intel Xeon).", "r²SCAN relaxation in a fixed cell, 2 runs (18 k-points): 2.5 min (79 atoms, 7 steps) and 2.7 min (80 atoms, 4 steps) on 16 vCPUs (Intel Xeon).", "r²SCAN single point, 3 runs (79 atoms): from 4.8 min (100 k-points) to 5.8 min (18 k-points, spin-polarised) on 16 vCPUs (Intel Xeon), summing to 16 min.", "Together these used 12 vCPU-hours.", "Its runs, timed or not, include those on the perfect crystal, but not any shared ones behind its element's energy.", "Besides those, the learned potential PET-OMat, relaxations with an atom of another element moved into the empty site: 17 min on 16 vCPUs (AMD EPYC), for 64 vacancies at once."]}}